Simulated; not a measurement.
{"property": "hyperfine couplings of a paramagnetic defect, as ESR and ENDOR would see them", "host": "Hf₀.₅Zr₀.₅O₂ in hafnia's polar orthorhombic form, with Hf and Zr in alternate (001) planes", "formula": "HfZrO4", "defect": "Al on a site of Zr next to La on a site of Hf", "symbol": "Al_Zr–La_Hf", "charge": -1, "spin_S": "1/2", "method": "Every coupling is calculated by DFT, and not measured, in the plane-wave PAW program VASP 6.6.1 (a patched build), with the tensors as in Szász, Hornos, Marsman and Gali (Phys. Rev. B 88, 075202). Each is under its method's name: the screened hybrid HSE06; DD-PBE0, an unscreened hybrid with a share of 1/ε∞ = 0.205 of exact exchange (with ε∞ from r²SCAN in our DFT code); the meta-GGA r²SCAN; or the GGA PBEsol. With less exact exchange a trapped carrier tends to spread further. The cell has 144 sites, on r²SCAN's lattice from our DFT code, with the Γ point alone, a cutoff of 400 eV and the PAW files Al_GW, Hf_sv, La_GW, O and Zr_sv_GW. The starting structure and the spin came from an earlier search over sites, shapes and spins, in r²SCAN and HSE06 in our DFT code. HSE06 relaxed it at that spin, aiming at forces under 0.05 eV/Å. Each method was then made self-consistent at that one structure and spin, from HSE06's orbitals. The contact term includes VASP's perturbative term for the core's polarisation at O, which VASP finds with a GGA's potential in every method. It leaves out the frozen core's polarisation at Al, Hf, La and Zr. No quadrupole coupling is given for La and Hf, as the field gradient there depends too much on the PAW file or on spin–orbit coupling. The calculation is scalar-relativistic, with no spin–orbit coupling, and so has no g shift and no orbital term. It has no vibrations either. Nuclear spins, moments and abundances are from EasySpin's table, after Stone (IAEA INDC(NDS)-0658 and 0650).", "lab_check": "For nuclei other than transition-metal guests' own, the method passed its check against 73 measured couplings of 45 centres: HSE06's median error in a coupling's size was 7%, with 65 within 30%. DD-PBE0's was 7%, r²SCAN's 10% and PBEsol's 19%. HSE06's median error in 16 measured quadrupole couplings' sizes was 8%, and 58 of 71 centres had the point group of their source's model. Signs weren't checked, and many of the measured values were read from abstracts or from others' tables. Another 8 measured centres have no finished calculation.", "known_error": "In tests in HSE06 on a few centres, the largest coupling of the atom with the most spin changed by up to 7% in a cell twice as large (5 centres, in SiC, AlN, Si₃N₄ and HfO₂), by up to 3% with a higher cutoff and finer grids (9 centres), and by under 1% when relaxed further (10). In the first two of those tests, weaker couplings changed by up to 11% and 6%. All of those were at the Γ point. For five more centres in smaller cells of InGaZnO₄, In₂O₃ and ZnO, three of them at a mean-value point, the higher cutoff and finer grids changed none by over 4%. In narrower gaps the spin reaches further, and the errors are larger: for Se⁺ in Si, in PBEsol, 512 sites on a mesh changed the nearest Si's coupling by about 20%, and a weaker one by over a factor of two. Each PAW file was tested on a few small radicals or free ions, against all-electron X2C in PySCF in the same functional, with the coupling's operator by our own code. Each isotope below has VASP's error in a for the worst test with s-like spin, and for the worst with pure p or d spin, whose a comes from polarisation alone, where there was such a test. Those errors are percentages of the all-electron HSE06 value, and a positive one lies on the side away from zero. With p or d spin, much of r²SCAN's and PBEsol's difference from HSE06 in a is this error in the core's treatment, so b and the atoms' spins compare the functionals more fairly. The field gradients weren't tested in that way. Quadrupole couplings of B, Zn, Ga, Ge and In may be somewhat off. Searching 61 defects again, with three times the random moves, found a lower state at 7 of their 183 stable charges (4%).", "definitions": "Couplings are for H = S·A·I, with the state's whole spin S, and include the sign of the isotope's magnetic moment. The isotropic part a is the contact term. The axial part b is half of the dipolar principal value of largest size, so an axial tensor has a + 2b along its axis and a − b across it. At g = 2, 28.0 MHz splits a line by 1 mT. Vzz is the electric field gradient's principal value of largest size, and η is |Vxx − Vyy|/|Vzz|. In the methods other than HSE06, b and Vzz are from the principal values whose axes lie nearest to HSE06's. An atom's spin is the net spin, in electrons, of all the space that is nearer to it than to any other atom, so a vacancy's is shared among its neighbours. The parts by angular momentum are those within its PAW sphere, which misses much of a diffuse orbital and can take in some of a neighbour's. Places are in Å from the defect's middle. They and the axes are in the Cartesian frame of the primitive cell below. A small v is a vacancy.", "notes": ["In the search this charge was never the lowest, at any Fermi level in the gap, so it would be seen only out of equilibrium, as after light or irradiation.", "The quadrupole coupling of Al may be somewhat too small, through its PAW file.", "A small a of Zr is rough, and wasn't used in finding the point group. The couplings were calculated with VASP's fine grid doubled. "], "structure_in_HSE06": {"in_words": "One Al lies 0.33 Å from a 7-fold site of Zr, with 5 O at 1.84 to 1.99 Å. One La lies 0.30 Å from a 7-fold site of Hf, with 8 O at 2.32 to 2.77 Å. Those two atoms are 3.69 Å apart.", "atoms_as_element_x_y_z_spin": ["Al 0.07 1.28 -1.32 -0.01", "La -0.07 -1.28 1.32 0.01", "O 0.62 -0.37 -1.89 0.01", "O -0.98 0.70 0.12 0.49", "O 1.10 2.20 -0.02 0.00", "O -1.14 2.35 -2.34 0.00", "O 1.41 2.17 -2.49 0.00", "O -1.38 -2.63 2.69 0.00", "O 1.94 -0.40 0.54 0.00", "O 0.70 -0.44 3.39 0.00", "O -1.60 -2.64 0.02 0.00", "O 1.22 -2.93 0.03 0.00", "O 1.38 -2.88 2.66 0.00", "O -1.56 2.73 0.25 0.46", "O -2.04 -0.12 -2.24 0.00", "O -1.88 0.07 2.93 0.00"]}, "spin_on_all_atoms_by_element": {"HSE06": {"Al": -0.01, "Hf": -0.02, "La": 0.01, "O": 1.02, "Zr": 0.0}, "DD-PBE0": {"Al": -0.01, "Hf": -0.02, "La": 0.01, "O": 1.02, "Zr": 0.0}, "r²SCAN": {"Al": -0.01, "Hf": -0.02, "La": 0.01, "O": 1.02, "Zr": 0.0}, "PBEsol": {"Al": 0.0, "Hf": -0.01, "La": 0.01, "O": 1.0, "Zr": 0.0}}, "isotopes": {"¹³⁹La": {"I": "7/2", "γ/2π_MHz/T": 6.061, "Q_barn": 0.2, "natural_abundance_percent": 99.91, "tests_on_radicals": {"with pure d spin": "none", "with s-like spin": {"all_electron_a_in_HSE06_MHz": 2920, "VASP's_error_percent": {"HSE06": -8, "r²SCAN": -11, "PBEsol": -17}}, "VASP's_error_in_b_in_HSE06_percent": -2}}, "²⁷Al": {"I": "5/2", "γ/2π_MHz/T": 11.103, "Q_barn": 0.1466, "natural_abundance_percent": 100.0, "tests_on_radicals": {"with s-like spin": {"all_electron_a_in_HSE06_MHz": 640, "VASP's_error_percent": {"HSE06": -1, "r²SCAN": -5, "PBEsol": 0}}, "with pure p spin": {"all_electron_a_in_HSE06_MHz": -118, "VASP's_error_percent": {"HSE06": 4, "r²SCAN": 11, "PBEsol": -4}}, "VASP's_error_in_b_in_HSE06_percent": 0}}, "¹⁷O": {"I": "5/2", "γ/2π_MHz/T": -5.774, "Q_barn": -0.0256, "natural_abundance_percent": 0.038, "tests_on_radicals": {"with s-like spin": {"all_electron_a_in_HSE06_MHz": -275, "VASP's_error_percent": {"HSE06": 3, "r²SCAN": 15, "PBEsol": 6}}, "with pure p spin": {"all_electron_a_in_HSE06_MHz": -58.8, "VASP's_error_percent": {"HSE06": 5, "r²SCAN": 69, "PBEsol": 19}}, "VASP's_error_in_b_in_HSE06_percent": 2}}, "¹⁷⁷Hf": {"I": "7/2", "γ/2π_MHz/T": 1.728, "Q_barn": 3.37, "natural_abundance_percent": 18.6, "tests_on_radicals": {"with pure d spin": "none", "with s-like spin": {"all_electron_a_in_HSE06_MHz": 511, "VASP's_error_percent": {"HSE06": 10, "r²SCAN": 10, "PBEsol": 12}}, "VASP's_error_in_b_in_HSE06_percent": -7}}, "⁹¹Zr": {"I": "5/2", "γ/2π_MHz/T": -3.975, "Q_barn": -0.176, "natural_abundance_percent": 11.22, "tests_on_radicals": {"with pure d spin": {"all_electron_a_in_HSE06_MHz": 241, "VASP's_error_percent": {"HSE06": 16, "r²SCAN": 58}}, "with s-like spin": {"all_electron_a_in_HSE06_MHz": -255, "VASP's_error_percent": {"HSE06": -12, "r²SCAN": -9, "PBEsol": -10}}, "VASP's_error_in_b_in_HSE06_percent": 0}}}, "about_the_shells": "No symmetry was imposed on the runs. The approximate point group has those of the crystal's operations that keep the nearby atoms within 0.07 Å (0.2 Å in a flexible network, if its bonds match), and the main spins and their couplings within 15%, in HSE06 or on a mesh if one was run. Spins and tensors are averaged over it, since the supercell and its k-point often have less symmetry than the defect. Where they split like nuclei by more than that, the group found is too low. A shell is the nuclei of one element that lie about as far from the defect's middle and whose principal values match within about 5% of the largest, by symmetry or by chance. Its values are their mean, and its place, neighbours and axis are those of one of them. Only the defect's own atoms, those with the most spin and the most strongly coupled are given, and none that lies nearly as close to the defect's image in the next cell. The values are for one frozen structure, whose spin can be gathered on fewer atoms than ESR finds. A real centre that hops or tunnels between like distortions shows their average, and one on another of the host's sites may differ.", "approximate_point_group": "C1", "shells": [{"nucleus": "¹³⁹La", "count": 1, "role": "the defect's own", "place_Å": "-0.07 -1.28 1.32", "from_the_nearest_atom_with_the_most_spin_Å": 2.49, "neighbours": "8 O at 2.32 to 2.77 Å", "spin_on_each_atom": {"HSE06": 0.012, "DD-PBE0": 0.013, "r²SCAN": 0.013, "PBEsol": 0.015}, "spin_in_its_sphere_in_HSE06": {"s": 0.001, "p": 0.007, "d": 0.002, "f": 0.002}, "isotropic_a_MHz": {"HSE06": 43.4, "DD-PBE0": 42.2, "r²SCAN": 49.0, "PBEsol": 30.8}, "axial_b_MHz": {"HSE06": 18.3, "DD-PBE0": 18.5, "r²SCAN": 19.3, "PBEsol": 19.8}, "principal_values_in_HSE06_MHz": [80.1, 25.3, 24.9], "axis_of_b_in_HSE06": "0.34 -0.66 0.67"}, {"nucleus": "²⁷Al", "count": 1, "role": "the defect's own", "place_Å": "0.07 1.28 -1.32", "from_the_nearest_atom_with_the_most_spin_Å": 1.88, "neighbours": "5 O at 1.84 to 1.99 Å", "spin_on_each_atom": {"HSE06": -0.005, "DD-PBE0": -0.005, "r²SCAN": -0.005, "PBEsol": -0.003}, "spin_in_its_sphere_in_HSE06": {"s": -0.001, "p": -0.002, "d": -0.001}, "isotropic_a_MHz": {"HSE06": -10.3, "DD-PBE0": -9.81, "r²SCAN": -9.87, "PBEsol": -8.92}, "axial_b_MHz": {"HSE06": 0.98, "DD-PBE0": 1.0, "r²SCAN": 0.93, "PBEsol": 0.98}, "principal_values_in_HSE06_MHz": [-11.5, -11.0, -8.35], "axis_of_b_in_HSE06": "-0.61 0.00 0.79", "quadrupole_coupling_eQVzz/h_MHz": {"HSE06": 3.78, "DD-PBE0": 3.76, "r²SCAN": 3.62, "PBEsol": 3.7}, "η_in_HSE06": 0.66}, {"nucleus": "¹⁷O", "count": 1, "place_Å": "-1.56 2.73 0.25", "from_the_nearest_atom_with_the_most_spin_Å": 2.11, "neighbours": "1 O at 2.11 Å, 1 Zr at 2.12 Å and 2 Hf at 2.13 to 2.17 Å", "spin_on_each_atom": {"HSE06": 0.459, "DD-PBE0": 0.455, "r²SCAN": 0.442, "PBEsol": 0.412}, "spin_in_its_sphere_in_HSE06": {"s": 0.012, "p": 0.398}, "isotropic_a_MHz": {"HSE06": -73.5, "DD-PBE0": -68.1, "r²SCAN": -91.2, "PBEsol": -47.6}, "core's_part_of_a_in_HSE06_MHz": 65.2, "axial_b_MHz": {"HSE06": -76.2, "DD-PBE0": -75.4, "r²SCAN": -73.3, "PBEsol": -66.2}, "principal_values_in_HSE06_MHz": [-226, 3.05, 2.24], "axis_of_b_in_HSE06": "-0.38 0.88 0.27", "quadrupole_coupling_eQVzz/h_MHz": {"HSE06": -6.58, "DD-PBE0": -6.5, "r²SCAN": -6.14, "PBEsol": -5.48}, "η_in_HSE06": 0.33}, {"nucleus": "¹⁷O", "count": 1, "role": "the one with the most spin in HSE06", "place_Å": "-0.98 0.70 0.12", "neighbours": "1 Al at 1.88 Å, 1 Hf at 2.11 Å, 1 O at 2.11 Å and 1 La at 2.49 Å", "spin_on_each_atom": {"HSE06": 0.491, "DD-PBE0": 0.484, "r²SCAN": 0.466, "PBEsol": 0.431}, "spin_in_its_sphere_in_HSE06": {"s": 0.011, "p": 0.418}, "isotropic_a_MHz": {"HSE06": -59.4, "DD-PBE0": -54.6, "r²SCAN": -80.1, "PBEsol": -38.0}, "core's_part_of_a_in_HSE06_MHz": 68.1, "axial_b_MHz": {"HSE06": -79.2, "DD-PBE0": -77.9, "r²SCAN": -75.1, "PBEsol": -67.1}, "principal_values_in_HSE06_MHz": [-218, 20.7, 18.9], "axis_of_b_in_HSE06": "-0.15 0.99 0.08", "quadrupole_coupling_eQVzz/h_MHz": {"HSE06": -7.69, "DD-PBE0": -7.5, "r²SCAN": -6.98, "PBEsol": -6.11}, "η_in_HSE06": 0.61}, {"nucleus": "¹⁷⁷Hf", "count": 1, "place_Å": "-2.61 1.24 1.35", "from_the_nearest_atom_with_the_most_spin_Å": 2.11, "neighbours": "7 O at 2.05 to 2.27 Å", "spin_on_each_atom": {"HSE06": -0.017, "DD-PBE0": -0.016, "r²SCAN": -0.015, "PBEsol": -0.011}, "spin_in_its_sphere_in_HSE06": {"s": -0.001, "p": -0.001, "d": -0.017}, "isotropic_a_MHz": {"HSE06": -23.7, "DD-PBE0": -22.2, "r²SCAN": -20.8, "PBEsol": -16.3}, "axial_b_MHz": {"HSE06": 0.47, "DD-PBE0": 0.44, "r²SCAN": 0.42, "PBEsol": 0.4}, "principal_values_in_HSE06_MHz": [-24.6, -23.7, -22.8]}, {"nucleus": "¹⁷O", "count": 1, "place_Å": "-3.43 4.56 0.59", "from_the_nearest_atom_with_the_most_spin_Å": 4.6, "neighbours": "2 Hf at 2.04 to 2.14 Å and 1 Zr at 2.16 Å", "spin_on_each_atom": {"HSE06": 0.026, "DD-PBE0": 0.028, "r²SCAN": 0.036, "PBEsol": 0.046}, "spin_in_its_sphere_in_HSE06": {"s": 0.001, "p": 0.023}, "isotropic_a_MHz": {"HSE06": -4.67, "DD-PBE0": -4.48, "r²SCAN": -6.68, "PBEsol": -3.53}, "core's_part_of_a_in_HSE06_MHz": 3.84, "axial_b_MHz": {"HSE06": -4.7, "DD-PBE0": -4.98, "r²SCAN": -6.2, "PBEsol": -7.32}, "principal_values_in_HSE06_MHz": [-14.1, 0.11, -0.06], "axis_of_b_in_HSE06": "0.71 -0.68 0.16", "quadrupole_coupling_eQVzz/h_MHz": {"HSE06": 1.61, "DD-PBE0": 1.52, "r²SCAN": 1.3, "PBEsol": 1.01}, "η_in_HSE06": 0.58}, {"nucleus": "¹⁷⁷Hf", "count": 1, "place_Å": "0.12 3.52 1.35", "from_the_nearest_atom_with_the_most_spin_Å": 3.27, "neighbours": "7 O at 2.05 to 2.20 Å", "spin_on_each_atom": {"HSE06": -0.005, "DD-PBE0": -0.004, "r²SCAN": -0.005, "PBEsol": -0.003}, "spin_in_its_sphere_in_HSE06": {"d": -0.004}, "isotropic_a_MHz": {"HSE06": -9.5, "DD-PBE0": -9.2, "r²SCAN": -10.0, "PBEsol": -8.42}, "axial_b_MHz": {"HSE06": -0.36, "DD-PBE0": -0.34, "r²SCAN": -0.35, "PBEsol": -0.3}, "principal_values_in_HSE06_MHz": [-10.2, -9.23, -9.05], "axis_of_b_in_HSE06": "0.58 0.39 0.71"}, {"nucleus": "⁹¹Zr", "count": 1, "place_Å": "-2.87 3.53 -1.22", "from_the_nearest_atom_with_the_most_spin_Å": 3.66, "neighbours": "7 O at 2.02 to 2.36 Å", "spin_on_each_atom": {"HSE06": -0.001, "DD-PBE0": -0.001, "r²SCAN": -0.002, "PBEsol": 0.0}, "spin_in_its_sphere_in_HSE06": {"d": -0.002}, "isotropic_a_MHz": {"HSE06": 1.96, "DD-PBE0": 1.36, "r²SCAN": 2.33, "PBEsol": 2.72}, "axial_b_MHz": {"HSE06": -1.52, "DD-PBE0": -1.52, "r²SCAN": -1.48, "PBEsol": -1.43}, "principal_values_in_HSE06_MHz": [3.65, 3.3, -1.07], "axis_of_b_in_HSE06": "0.69 0.11 0.72", "quadrupole_coupling_eQVzz/h_MHz": {"HSE06": -28.5, "DD-PBE0": -28.6, "r²SCAN": -28.4, "PBEsol": -28.9}, "η_in_HSE06": 0.48}], "agreement_between_methods": {"about": "Each is against HSE06. The overlap is 1 − Σ|s − s′|/Σ(|s| + |s′|) over all atoms, and is 1 where their spins are the same. The counts and the mean are over the shells above that have a principal value of 5 MHz or more in HSE06, and the mean is of the changes' sizes, in the principal value whose axis lies nearest to that of HSE06's largest. DD-PBE0 has nearly HSE06's share of exact exchange in this host, so their agreement is little test.", "DD-PBE0": {"overlap_of_the_atoms'_spins": 0.99, "shells_with_the_same_sign_of_a": "7 of 7", "same_strongest_shell": true, "mean_change_in_the_largest_principal_value_percent": 3}, "r²SCAN": {"overlap_of_the_atoms'_spins": 0.96, "shells_with_the_same_sign_of_a": "7 of 7", "same_strongest_shell": true, "mean_change_in_the_largest_principal_value_percent": 11}, "PBEsol": {"overlap_of_the_atoms'_spins": 0.9, "shells_with_the_same_sign_of_a": "7 of 7", "same_strongest_shell": true, "mean_change_in_the_largest_principal_value_percent": 20}}, "host_crystal": {"space_group": "Pc", "primitive_cell_Å": ["0.0000 5.0511 0.0000", "-0.0077 0.0000 5.0781", "5.2654 0.0000 -0.0080"], "supercell_matrix": [[-2, 1, -1], [1, -2, -1], [-1, -2, 1]], "nearest_image_Å": 12.5}, "run_times": ["a rough start in PBEsol or PBEsol+U, an HSE06 relaxation, and the couplings in HSE06 and then in the three other methods, in VASP (144 atoms): 14,346 s on 16 vCPUs (Intel Xeon)."]}